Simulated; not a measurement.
{"formula": "Mn2ZnC", "space_group": "P6_3/mmc", "property": "magnetocrystalline anisotropy and orbital moments", "method": {"name": "r²SCAN with spin–orbit coupling, in the projected form, by second variation, summed by tetrahedra", "program": "dft", "known_error": "On 20 ferromagnetic metals in our tests, given their measured structures and orders, it had the measured easy direction for 16 and the anisotropy constant within a factor of two for 10, but another order can reverse its sign. r²SCAN has no unique form for spins that can tilt. On 60 random magnets with small cells, in the DFT code but with smearing, older PAW data and coarser k-meshes, the spin–orbit part in its multicollinear form, which we trust less, differed from the projected form's by a median of 21%, and had the other sign for 6. In the projected form, second variation came within 10% of self-consistent runs for 56 of the 58 of those that had both."}, "notes": ["The anisotropy is for 0 K, and includes the dipolar energy. We haven't tested the orbital moments against measurements.", "The remaining notes are on the crystal's structure and ground state.", "r²SCAN can give a metal moments that are too large, or that the real one lacks, and can choose the wrong order."], "caution": "The crystal's structure or ground state is in some doubt; see the notes after the results.", "structure": {"cell": {"a": 2.872, "c": 12.804}, "sites": [["Mn", "4f", "1/3", "2/3", 0.5842], ["Zn", "2c", "1/3", "2/3", 0.25], ["C", "2a", 0, 0, 0]], "relaxed_in": "r²SCAN", "starting_structure": "a calculated one, made by putting other elements into a structure from the Materials Project or the Crystallography Open Database and relaxing it with the learned potential PET-OMat"}, "values": {"anisotropy_constant_MJ_per_m3": 0.39, "anisotropy_energy_meV_per_magnetic_atom": 0.056, "easy_axis": "c", "direction_is_clear_of_the_k_point_error": true, "orbital_moments_μB": {"spins along c": {"Mn": 0.013}, "spins along a": {"Mn": 0.012}}}, "ground_state": {"method": "r²SCAN", "program": "dft", "energy_above_hull_meV_per_atom": 20, "magnetic_order": "antiferromagnetic", "kind_of_order_is_decided_in_this_method": false}, "notes_on_the_results": {"notes": ["In the calculated order, spins are parallel out to 3.96 Å, and opposed in all of the Mn–Mn pairs at 4.24 Å and in none at 4.89 Å. The real crystal's pattern can be another.", "Spin–orbit coupling is added to the collinear state by second variation. In r²SCAN the spin moments within atomic spheres are Mn ±2.56, C ±0.28 μB.", "The easy axis is c. Spins at right angles to it, along a, cost 0.056 meV per magnetic atom more, so K = 0.395 MJ/m³, to within about 0.006 from the k-points and how they are summed.", "In meV per magnetic atom, the energy along a less that along c is made of +0.192 from spin–orbit coupling in second variation with smearing, +0.001 from removing the smearing and −0.136 from the dipolar fields between the atoms (without a sample's shape). Half the change in each element's spin–orbit energy is Mn +0.173, Zn +0.019, C +0.000. That splits what two elements cause together equally between them, and would add up to the first part if second order were exact.", "Orbital moments are means over a site's atoms, projected on orthogonalised (Löwdin) atomic orbitals, in second variation, and positive where parallel to the atom's spin.", "The dipolar part is summed over the spin density of the run without spin–orbit coupling. It leaves out each atom's field on itself, taking an atom to be all the points that lie nearest to it. With touching spheres as the atoms, it would be −0.130 meV per magnetic atom, in place of −0.136.", "In its projected form, r²SCAN sees the spin density only along the direction that is being tested, so a tilt of the spins away from that direction has no exchange field.", "The finest k-mesh has 4,056 points. The directions' energies are summed on it by tetrahedra, which have no smearing but converge more slowly with the k-mesh. The density, the spin and orbital moments and the elements' shares have a Gaussian smearing of 0.1 eV. The PAW data and the cutoff, of 528 eV, are the defaults of the DFT code.", "The remaining notes are on the crystal's structure and ground state.", "The magnetic order is undecided, since the lowest states are too close to rank with confidence."]}, "run_times": {"this_property": ["r²SCAN single point (8 atoms, 507 k-points, spin-polarised): 24 s on 4 vCPUs (Intel Xeon).", "NumPy and SciPy, dipolar sum over the spin density: 6 s on 4 vCPUs (Intel Xeon).", "r²SCAN single point with force-theorem magnetic anisotropy, continued from the converged state (8 atoms, 507 k-points, 4,056-point k-mesh for the non-self-consistent bands, spin-polarised): 3.8 min on 4 vCPUs (Intel Xeon).", "Together these used 17 vCPU-minutes."]}}